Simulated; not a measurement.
{"formula": "V2Pd5Au5", "space_group": "P-1", "property": "altermagnetism and spin splitting", "method": {"name": "r²SCAN", "program": "dft", "known_error": "Its classing of a given order agreed with a second analysis for all 137 antiferromagnets in our tests, so it is as sure as the calculated order and structure."}, "notes": ["The values leave out spin–orbit coupling.", "The remaining notes are on the crystal's structure and ground state.", "r²SCAN can give a metal moments that are too large, or that the real one lacks, and can choose the wrong order."], "values": {"is_altermagnet": false, "largest_spin_moment_within_a_sphere_μB": 2.15}, "structure": {"cell": {"a": 4.881, "b": 4.894, "c": 9.343, "alpha": 94.9, "beta": 94.75, "gamma": 119.7}, "sites": [["V", "2i", 0.4101, 0.0743, 0.2567], ["Pd", "1a", 0, 0, 0], ["Pd", "2i", 0.1717, 0.8375, 0.4964], ["Pd", "2i", 0.2561, 0.2502, 0.7485], ["Au", "1h", 0.5, 0.5, 0.5], ["Au", "2i", 0.0781, 0.4114, 0.2516], ["Au", "2i", 0.3394, 0.6716, 0.9971]], "relaxed_in": "r²SCAN", "starting_structure": "a calculated one from the Alexandria database"}, "ground_state": {"method": "r²SCAN", "program": "dft", "energy_above_hull_meV_per_atom": 24, "magnetic_order": "antiferromagnetic"}, "notes_on_the_results": {"notes": ["In the calculated order, spins are parallel out to 4.74 Å, and opposed in half of the V–V pairs at 4.89 Å and in all at 4.91 Å. The real crystal's pattern can be another.", "It isn't an altermagnet, since a translation takes one spin's atoms to the other's, which makes the two spins' bands the same at every k-point. None of the orders that were searched is one."]}}